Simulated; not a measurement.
{"formula": "C12H6Cl4", "space_group": "C2/c", "property": "relaxed structure and formation energy", "method": {"name": "r²SCAN+rVV10", "program": "dft", "known_error": "On molecular and organic crystals with hydrogen in our tests, none with a Hubbard U, it put 14 formation energies 0.1 eV per atom below their measured enthalpies, and made volumes 5% too small, on average. Its competing phases and elements may have used any of our builds. Put on one zero, their energies agreed within 0.13 meV per atom in nine of ten, but about one magnetic run in fifty ended in another state."}, "notes": ["A learned potential took the relaxation's first steps, and DFT finished it. No distortion of lower symmetry was looked for, except any that an order of spins or orbitals brings, so the crystal may be unstable against one.", "The hull is built from a list of measured and predicted phases of these elements, in the same method. Most of those were relaxed by a learned potential and then loosely by DFT, which in a few left the potential's cell as it was.", "The formation energy leaves out zero-point energy, which matters with so much hydrogen.", "The cohesive energy is relative to free atoms, and not to free molecules.", "An organic compound can lie far above the hull and still keep, since its bonds change only over high barriers.", "The groups are judged by their atoms' distances, and leave out bonds to metals.", "A label such as C1 counts that element's sites, in the structure's order.", "The formation energy is relative to graphite, H₂ molecules and Cl₂ molecules.", "Our list of phases has no other structure of this formula, so none was compared.", "In a crystal of molecules, the gap in r²SCAN+rVV10 was typically 35 to 45% narrower than by G₀W₀ in our tests."], "structure": {"cell": {"a": 12.914, "b": 7.701, "c": 11.238, "beta": 95.98}, "sites": [["C", "8f", 0.0116, 0.2154, 0.3158], ["C", "8f", 0.0398, 0.2887, 0.9896], ["C", "8f", 0.052, 0.2218, 0.5676], ["C", "8f", 0.0601, 0.2871, 0.113], ["C", "8f", 0.104, 0.1484, 0.3746], ["C", "8f", 0.1241, 0.1513, 0.4984], ["H", "8f", 0.0672, 0.2242, 0.6642], ["H", "8f", 0.132, 0.3422, 0.1545], ["H", "8f", 0.1961, 0.0966, 0.5402], ["Cl", "8f", 0.1323, 0.3737, 0.9043], ["Cl", "8f", 0.1981, 0.0545, 0.2951]], "relaxed_in": "r²SCAN+rVV10", "before_relaxation": {"source": "a measured one from the Crystallography Open Database", "space_group": "C2/c", "cell": {"a": 12.909, "b": 8.174, "c": 11.302, "beta": 94.82}, "sites": [["C", "8f", 0.0095, 0.2171, 0.3149], ["C", "8f", 0.043, 0.2904, 0.9918], ["C", "8f", 0.046, 0.2244, 0.5669], ["C", "8f", 0.0611, 0.2881, 0.114], ["C", "8f", 0.0983, 0.1459, 0.3767], ["C", "8f", 0.1171, 0.1525, 0.4972], ["H", "8f", 0.0581, 0.2288, 0.6518], ["H", "8f", 0.1236, 0.3366, 0.1504], ["H", "8f", 0.1802, 0.1068, 0.5342], ["Cl", "8f", 0.1341, 0.3819, 0.9071], ["Cl", "8f", 0.1899, 0.0476, 0.2965]]}}, "values": {"formation_energy_eV_per_atom": -0.052, "energy_above_hull_meV_per_atom": 207, "cohesive_energy_eV_per_atom": 5.13, "band_gap_eV": 3.22, "gap_is_direct": true, "least_direct_gap_eV": 3.22, "density_g_per_cm3": 1.74, "volume_Å3_per_atom": 12.63, "magnetic_order": "none", "covalent_groups_of_non_metals_per_formula_unit": {"C12H6Cl4": 1}, "dimensions_of_bonding": 0, "is_polar": false, "nearest_neighbours_Å": {"C–H": 1.08, "C–C": 1.38, "C–Cl": 1.74}, "neighbours": {"C1": "3 C (2 at 1.40 and 1 at 1.48 Å)", "C2 and C5": "2 C at 1.38 to 1.40 Å (122° apart) and 1 Cl at 1.74 Å", "C3, C4 and C6": "1 H at 1.08 Å and 2 C at 1.38 to 1.40 Å (C–C–C 119 to 121°)", "H1, H2 and H3": "1 C at 1.08 Å", "Cl1 and Cl2": "1 C at 1.74 Å"}, "lowest_mixture_of_other_formulas": [{"formula": "C", "share_of_atoms": 0.523}, {"formula": "HCl", "space_group": "Cmc2_1", "share_of_atoms": 0.364, "formation_energy_eV_per_atom": -0.632, "structure_is_from": "the Materials Project"}, {"formula": "CH4", "space_group": "I-43m", "share_of_atoms": 0.114, "formation_energy_eV_per_atom": -0.258, "structure_is_from": "the Materials Project"}], "energy_above_that_mixture_meV_per_atom": 207}, "measured": ["Measured at 296 K: a = 12.909 Å, b = 8.174 Å, c = 11.302 Å and β = 94.82° (Miao et al., Acta Crystallographica C, 1996; COD 2005526). The relaxed volume is 6.5% smaller. In the measured cell, the relaxed fractional coordinates put every atom but H within 0.13 Å of its measured place, and every H within 0.23 Å. A measured place of H is often rough, above all where it was found with X-rays, which hardly see H and put it too near the atom that it is bonded to.", "Measured: volume 13.50 Å³/atom (296 K, diffraction)."], "notes_on_the_results": {"notes": ["Its volume ends 6% smaller than in the measured structure from which it began. The calculation leaves out thermal and zero-point expansion.", "The strongest bonds, judged by their lengths, form separate C₁₂H₆Cl₄ groups, and the shortest contact between those is H–H at 2.73 Å. Between atoms other than H it is Cl–Cl at 3.34 Å.", "No moments survive from a start with parallel spins.", "The band gap is direct, at the zone-boundary point k = (0.5, 0.5, 0). Here k is in the reciprocal axes of the conventional cell."]}, "run_times": {"relaxation_and_ground_state": ["The learned potential PET-MAD, first guess at the structure, which DFT may not use (44 atoms): 21 s on 4 vCPUs (AMD EPYC).", "r²SCAN+rVV10 single point (44 atoms, 18 k-points, spin-polarised): 10 s on 16 vCPUs (AMD EPYC).", "r²SCAN+rVV10 relaxation, 3 runs (44 atoms): from 9 s (18 k-points, 2 steps) to 19 s (18 k-points, 11 steps) on 16 vCPUs (AMD EPYC), summing to 44 s.", "r²SCAN+rVV10 single point with band energies, 2 runs (44 atoms, 18 k-points): 8 s (bands at 16 k-points) and 14 s (bands at 51 k-points) on 16 vCPUs (AMD EPYC).", "Together these used 22 vCPU-minutes."]}}